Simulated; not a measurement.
{"formula": "Pb2In(PO4)(P2O7)", "space_group": "P2_1/c", "property": "spin–orbit splittings at the band edges", "method": {"name": "r²SCAN with spin–orbit coupling", "program": "dft", "known_error": "In our tests on 11 semiconductors with no atom heavier than tellurium, r²SCAN's split-off energies were typically 5% under the measured ones (in Carrier and Wei, arXiv:cond-mat/0403409), while its gaps are usually too narrow, and its spin splittings have had only one test against measurement (Sakano et al., arXiv:1205.3005)."}, "notes": ["The bands, and so the gap, were made self-consistent with spin–orbit coupling, with no atom moved.", "The crystal has an inversion, which with time reversal keeps every level twofold, so no band's spins are split.", "Coordinates of k are in the reciprocal axes of the conventional cell.", "The remaining notes are on the crystal's structure and ground state.", "The gap in r²SCAN is typically 20 to 30% too narrow, by our tests.", "With spin–orbit coupling a gap in r²SCAN is usually too narrow, so it needn't be nearer the real one than the gap without."], "caution": "The crystal's structure or ground state is in some doubt; see the notes after the results.", "structure": {"cell": {"a": 6.635, "b": 7.07, "c": 20.062, "beta": 99.7}, "sites": [["Pb", "4e", 0.1665, 0.0272, 0.268], ["Pb", "4e", 0.1719, 0.1226, 0.5755], ["In", "4e", 0.4479, 0.6299, 0.6213], ["P", "4e", 0.0675, 0.1399, 0.9096], ["P", "4e", 0.3154, 0.6957, 0.4543], ["P", "4e", 0.3191, 0.5317, 0.2262], ["O", "4e", 0.0196, 0.1897, 0.4494], ["O", "4e", 0.1282, 0.5411, 0.6261], ["O", "4e", 0.1742, 0.6689, 0.9114], ["O", "4e", 0.1827, 0.6801, 0.251], ["O", "4e", 0.1846, 0.5063, 0.4649], ["O", "4e", 0.1883, 0.1439, 0.7028], ["O", "4e", 0.2166, 0.1792, 0.8608], ["O", "4e", 0.3934, 0.7337, 0.0257], ["O", "4e", 0.4093, 0.5993, 0.163], ["O", "4e", 0.4931, 0.5164, 0.7203], ["O", "4e", 0.4942, 0.6354, 0.42]], "relaxed_in": "r²SCAN", "starting_structure": "a calculated one from the Materials Project"}, "values": {"r²SCAN_gap_without_the_coupling_eV": 4.84, "r²SCAN_gap_with_the_coupling_eV": 4.46, "valence_top_at": "zone-boundary point k = (0.5, 0, 0)", "conduction_bottom_at": "near k = (0.5, 0.33, 0)", "valence_spin_splitting_meV": 0, "valence_spin_splitting_coefficient_α_eV_Å": 0, "conduction_spin_splitting_meV": 0, "conduction_spin_splitting_coefficient_α_eV_Å": 0}, "ground_state": {"method": "r²SCAN", "program": "dft", "energy_above_hull_meV_per_atom": 0, "magnetic_order": "none"}, "notes_on_the_results": {"notes": ["Without the coupling, neither edge is a threefold level that lies clear of the other bands, so no split-off energy is given.", "The remaining notes are on the crystal's structure and ground state.", "The ground state's band edges weren't searched for again with spin–orbit coupling, so its gap with that may be too wide."]}, "run_times": {"this_property": ["r²SCAN+SOC single point with band energies (68 atoms, 12 k-points, with a search for the band edges over many further k-points): 54 s on 16 vCPUs (AMD EPYC)."]}}